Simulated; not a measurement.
{"formula": "PbCu2SiS4", "space_group": "P3_221", "property": "refractive index and optical absorption", "method": {"name": "r²SCAN by independent particles, moved to HSE06's gap, without excitons, local fields, phonons or spin–orbit coupling", "program": "dft", "known_error": "In our tests on 54 crystals with direct gaps over 1.2 eV, it missed the refractive index measured below the gap by 3% on average, while Abbe numbers were about a quarter too high, and absorption near the edge was often only half the measured."}, "notes": ["If p, d or f levels of Pb form a band edge, spin–orbit coupling mixes them, which can brighten a weak or forbidden transition, though not one that parity forbids.", "The onsets share the error of HSE06's gap. In our tests on 56 compounds of Tl, Pb or Bi, HSE06 without spin–orbit coupling missed the measured gap by 0.5 eV on average, and was usually too wide.", "Coordinates of k are in the reciprocal axes of the conventional cell.", "The remaining notes are on the crystal's structure and ground state.", "r²SCAN puts Cu's and Ag's filled d levels too high, so such a compound's gap is typically 0.6 to 1.1 eV too narrow, and can close.", "With spin–orbit coupling a gap in r²SCAN is usually too narrow, so it needn't be nearer the real one than the gap without."], "caution": "Some of these results are doubtful; see the notes after them.", "structure": {"cell": {"a": 6.056, "c": 15.127}, "sites": [["Pb", "3a", 0.4683, 0, "2/3"], ["Cu", "6c", 0.0873, 0.4298, 0.5776], ["Si", "3b", 0.2787, 0, "1/6"], ["S", "6c", 0.028, 0.5082, 0.9445], ["S", "6c", 0.0959, 0.7698, 0.5019]], "relaxed_in": "r²SCAN", "starting_structure": "a calculated one from the Materials Project"}, "values": {"refractive_index_at_long_wavelengths": 2.71, "electronic_permittivity": 7.37, "refractive_index_at_589_nm": 2.95, "refractive_index_at_589_nm_by_polarisation": {"across c": 2.93, "along c": 2.99}, "birefringence_at_long_wavelengths": 0.051, "birefringence_at_589_nm": 0.061, "abbe_number": null, "onset_of_direct_absorption_at_1_per_μm_eV": 2.6, "onset_above_band_gap_eV": 0.3, "onset_of_direct_absorption_at_10_per_μm_eV": 3.06, "direct_absorption_at_589_nm_per_μm": 0, "efficiency_of_an_ideal_solar_cell_0.5_μm_thick_by_direct_absorption_percent": 9.4}, "ground_state": {"method": "r²SCAN", "program": "dft", "energy_above_hull_meV_per_atom": 17, "magnetic_order": "none"}, "notes_on_the_results": {"notes": ["Every transition is moved up by 0.77 eV, which makes the least direct gap 2.55 eV, as in HSE06. The band gap in HSE06 is 2.31 eV, and without phonons nothing is absorbed between the two.", "The transition across r²SCAN's least direct gap, at a point near k = (0.31, 0.3, 0.46), is weak: its Kane energy 2|p|²/m is 0.08 eV, as a mean over polarisations (0.10 across c and 0.03 along c). That is summed over the 2 transitions within about 0.03 eV of the lowest. The first transition at that point whose mean Kane energy is 1 eV or more lies 1.51 eV higher.", "The polarisations' onsets lie close together: their spread, from where one reaches 1 per μm to where all do, is 0.01 eV.", "Up to 10 eV, the mean ε₂, smoothed by 0.1 eV, has a peak of 14 at 5.3 eV.", "The mean index rises by 0.2865 from 656 to 486 nm, for an Abbe number of 6.8, which doesn't count, since the crystal absorbs at or near those wavelengths.", "Sunlight (AM1.5G) offers 8.8 mA/cm² above the band gap of 2.31 eV, of which a film 500 nm thick on a mirror, with no reflection at its front, absorbs 5.1 by direct transitions. With only the radiative loss of a perfect absorber with that gap, a film's efficiency would be 9.4%.", "Spin–orbit coupling, which is left out, narrows the least direct gap by 0.90 eV, and may move the onsets by as much. The absorption at 589 nm could then be much stronger. A solar cell's efficiency could be far from this one."]}, "run_times": {"this_property": ["HSE06 single point with band energies (24 atoms, 36 k-points, bands at 7 k-points): 2.4 min on 16 vCPUs (AMD EPYC).", "r²SCAN single point with independent-particle optics, 2 runs (24 atoms, 50 k-points): 59 s (1 k-point for the optics, 39 empty bands) and 31 min (93 empty bands, k·p interpolation between the k-points) on 4 vCPUs (AMD EPYC).", "Together these used 2.8 vCPU-hours."]}}